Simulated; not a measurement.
{"formula": "Eu(SO4)Cl", "space_group": "P2_1/c", "property": "orbital make-up of the electronic states", "method": {"name": "r²SCAN, with Löwdin's projections of the states", "program": "our DFT code", "known_error": "In our tests on 61 crystals, our DFT code and VASP agreed within 0.05 eV on a centre and 1 point on a share nine times in ten, but another choice of orbitals often changes a share by 10 to 60% of itself, and typically moves a centre by 0.1 eV, or by 0.3 for an early metal's d and 0.7 for a metal's p."}, "notes": ["Our DFT code projects the states on free atoms' orbitals, made orthogonal by Löwdin's method, and our own script averages over energy, so counts and shares are approximate.", "A shell's centre is the mean energy of the middle 80% of its filled states, over all its element's atoms, and its marks are the means around their 10% and 90% points. Its count includes its share of the bonds, so a formally empty shell has one too.", "What a shell has below the lowest energy that is counted, as in the 2s bands of N, O and F, is left out, so its count can be short.", "Energies are from the Fermi level, and states are counted down to −12 eV. A shell may have gaps between its marks, so its centre is a mean and needn't be a level. Weight in a distant band can pull a mark far out, and the centre too.", "Densities of states are of both spins, and are converged to about 5%, except beside narrow peaks and in dips. Those at the Fermi level are averaged over about 0.1 eV, so beside a steep edge they take in its tail.", "The rest of the states lies in shells that aren't named, such as most elements' outer s, or in no orbital, as between the atoms. Most metals' empty p shells aren't projected on, so their neighbours' counts and shares take in part of that weight.", "The d shell of Eu is wide enough to take in part of the neighbours' states, so its weight in the filled states and at the Fermi level can be too high.", "These states are calculated without spin–orbit coupling, which would split Eu 4f.", "The remaining notes are on the crystal's structure and ground state.", "r²SCAN can make the volume of a compound of divalent Eu 5% too small. It also binds trivalent Eu too weakly, by about 0.6 eV for each Eu atom beyond its usual error, in our test against measurement.", "r²SCAN can choose the wrong magnetic order in a metal."], "caution": "The crystal's structure or ground state is in some doubt; see the notes after the results.", "structure": {"cell": {"a": 9.58, "b": 6.632, "c": 6.891, "beta": 105.27}, "sites": [["Eu", "4e", 0.2388, 0.096, 0.171], ["S", "4e", 0.3552, 0.559, 0.206], ["Cl", "4e", 0.0259, 0.1371, 0.8026], ["O", "4e", 0.2797, 0.7518, 0.1923], ["O", "4e", 0.2807, 0.071, 0.53], ["O", "4e", 0.3426, 0.0575, 0.8835], ["O", "4e", 0.4944, 0.0887, 0.2952]], "relaxed_in": "r²SCAN", "starting_structure": "a guess, made by putting other elements into another crystal's structure, and relaxing or resizing it with learned potentials"}, "values": {"filled_shells": {"Eu 5d": {"electrons_per_atom": 1.1, "centre_eV": -3.88, "lower_mark_eV": -8.0, "upper_mark_eV": -1.4}, "Eu 4f": {"electrons_per_atom": 6.3, "centre_eV": -1.23, "lower_mark_eV": -1.9, "upper_mark_eV": -0.6}, "S 3p": {"electrons_per_atom": 1.2, "centre_eV": -6.78, "lower_mark_eV": -7.2, "upper_mark_eV": -4.5}, "Cl 3p": {"electrons_per_atom": 5.4, "centre_eV": -1.54, "lower_mark_eV": -2.8, "upper_mark_eV": -0.5}, "O 2p": {"electrons_per_atom": 4.8, "centre_eV": -3.42, "lower_mark_eV": -7.3, "upper_mark_eV": -0.9}}, "states_at_the_fermi_level_per_eV_per_atom": 0.43, "mean_states_per_eV_per_atom_in_ranges_from_the_fermi_level": {"−1.5 to 0 eV": 1.08, "−0.3 to 0 eV": 0.22, "0 to 0.3 eV": 0.47, "0 to 1.5 eV": 0.094}, "shares_at_the_fermi_level_percent": {"Eu 4f": 75, "Cl 3p": 16, "O 2p": 7, "Eu 5d": 1, "the rest": 1}, "states_at_the_fermi_level_per_eV_per_atom_of_its_element": {"Eu 5d": 0.017, "Eu 4f": 2.26, "S 3p": 0.002, "Cl 3p": 0.49, "O 2p": 0.053}}, "ground_state": {"method": "r²SCAN", "program": "our DFT code", "energy_above_hull_meV_per_atom": 0, "magnetic_order": "ferromagnetic", "kind_of_order_is_decided_in_this_method": false}, "notes_on_the_results": {"notes": ["Within 1.5 eV of the Fermi level the density of states, per eV and atom and averaged over about 0.1 eV, is highest (1.97) at −0.85 eV. It stays above half of that from −1.88 to −0.58 eV, which reaches beyond those 1.5 eV. Within 1.5 eV of the Fermi level it is lowest (0.000) at the upper end of that range.", "The remaining notes are on the crystal's structure and ground state.", "Its Eu has a moment of about 6 μB, which marks it as trivalent, or nearly so. The real trivalent ion has no moment in its ground state, since its orbital moment, which is left out here, cancels its spin. r²SCAN also puts its one empty majority-spin 4f level at or just above the Fermi level, which closes any real gap or makes it far too narrow.", "The magnetic order is undecided, since the lowest states are too close to rank with confidence.", "The ground state's Fermi level lies about 0.3 eV below a gap of about 4.0 eV, with 4 holes between them for every 28 atoms. r²SCAN puts europium's filled 4f states too high, which often closes a gap, and then makes its magnetic order unreliable. In that functional the crystal's electrons nearly fill whole bands, so the real one may well be a semiconductor."]}, "run_times": {"this_property": ["Our DFT code, r²SCAN single point with density of states (28 atoms, 144 k-points, 700-point k-mesh for the density of states, spin-polarised): 3.0 min on 16 vCPUs (AMD EPYC)."]}}